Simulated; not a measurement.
{"formula": "Ag3AsSe4", "space_group": "P-43m", "property": "electric field gradients and quadrupole couplings", "method": {"name": "r²SCAN+rVV10", "program": "dft", "known_error": "In our tests on 74 crystals, 83 quadrupole couplings of various elements lay typically 10% from the measured ones, and within 25% four times in five, though small ones can be far off."}, "notes": ["The gradients are for atoms at rest. Vzz is the tensor's principal value of largest size."], "caution": "Some of these results are doubtful; see the notes after them.", "values": {"sites": {"Ag": {"Vzz_1e21_V_per_m2": 8.43, "asymmetry": 0.0, "Vzz_axis": "along ⟨100⟩"}, "As": {"Vzz_1e21_V_per_m2": 0.0}, "Se": {"Vzz_1e21_V_per_m2": 44.4, "asymmetry": 0.0}}}, "structure": {"cell": {"a": 5.901}, "sites": [["Ag", "3c", 0, 0.5, 0.5], ["As", "1a", 0, 0, 0], ["Se", "4e", 0.2333, 0.2333, 0.2333]], "relaxed_in": "r²SCAN+rVV10", "starting_structure": "a calculated one from the Alexandria database"}, "ground_state": {"method": "r²SCAN+rVV10", "program": "dft", "energy_above_hull_meV_per_atom": 92, "magnetic_order": "none"}, "notes_on_the_results": {"notes": ["Among the atoms of Ag, Vzz lies along 3 different directions.", "By Löwdin's projections, Ag's d orbitals hold 9.86 electrons, and dxy + dx²−y² − (dxz + dyz)/2 − dz² is +0.02, with z along the axis of Vzz. These counts move charge from anions to cations, so they compare only between sites with like neighbours, and to about 0.03 electron. A positive imbalance makes Vzz more positive, but uneven p orbitals, which aren't counted, often outweigh it.", "At Se, a coarser mesh of k-points may change the gradient by up to a quarter, or by 0.04 × 10²¹ V/m² where it is small.", "The remaining notes are on the crystal's structure and ground state.", "Another structure of this formula, one built by analogy with a form of Ag₃PSe₄, in space group Pmn2_1, lies 53 meV per atom below the crystal."]}, "run_times": {"this_property": ["r²SCAN+rVV10 single point with electric field gradients (8 atoms, 2,048 k-points): 13 s on 16 vCPUs (AMD EPYC).", "r²SCAN+rVV10 single point with electric field gradients (8 atoms, 11×11×11 k-mesh): 27 s on 4 vCPUs (AMD EPYC).", "r²SCAN+rVV10 single point (8 atoms, 500 k-points): 23 s on 4 vCPUs (AMD EPYC).", "Together these used 6.8 vCPU-minutes."]}}